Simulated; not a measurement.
{"series": "Capture at the levels of Si_C–v_C in diamond", "what_changes": "the charge", "about": "These values are gathered from the members' own records, and the series may have further members that aren't given here. A pair of members is compared in the methods that have both. The methods disagree on it if two put it in opposite orders, each by more than any stated margin, and it's otherwise too close to tell if one is within that margin. Signs are counted likewise. A percentage is null where the mean size is within the margin. Agreement between methods doesn't show that they're right.", "quantities": [{"quantity": "the level above the valence band, in eV", "methods_and_checks": ["DFT, in supercells of 120 to 224 sites, with the screened hybrid HSE06, r²SCAN with 1/ε∞ of exact exchange (DD-r²SCAN), the middle-range hybrid HISS and plain r²SCAN. Each has its own band edges and its own curves, along the line between the two charges' minima. A small v is a vacancy. HSE06's levels passed their lab check, missing 55 measured ones, mostly in Si, Ge and GaN, by 0.13 eV on average (10% of the gap), while HISS's and r²SCAN's failed it. HSE06's differences within a host missed by 0.14 eV, nearly their own mean size, its only three in oxides were about 0.4 eV too shallow, and no gate oxide or silicon nitride was checked."], "members": [{"member": "(+1/0)", "note": "It's outside the gap in r²SCAN.", "HSE06": 0.08, "DD-r²SCAN": 0.14, "r²SCAN": -0.02}, {"member": "(0/-1)", "note": "Its own record has further notes.", "HSE06": 1.43, "DD-r²SCAN": 1.56, "HISS": 1.73, "r²SCAN": 1.06}, {"member": "(-1/-2)", "HSE06": 2.27, "DD-r²SCAN": 2.36, "HISS": 2.48, "r²SCAN": 1.91}], "agreement": {"margin": 0.03, "all methods": {"on_each_member's_sign": {"agree": 2, "disagree": 0, "too_close_to_tell": 1}, "on_each_pair's_order": {"agree": 3, "disagree": 0}}, "DD-r²SCAN against HSE06": {"on_each_member's_sign": {"agree": 3, "disagree": 0}, "on_each_pair's_order": {"agree": 3, "disagree": 0}, "mean_difference": 0.0933, "mean_absolute_difference_as_percent_of_the_mean_size": 7.4, "mean_absolute_difference_in_changes_between_members_as_percent_of_their_mean_size": 3.2}, "r²SCAN against HSE06": {"on_each_member's_sign": {"agree": 2, "disagree": 0, "too_close_to_tell": 1}, "on_each_pair's_order": {"agree": 3, "disagree": 0}, "mean_difference": -0.277, "mean_absolute_difference_as_percent_of_the_mean_size": 22.0, "mean_absolute_difference_in_changes_between_members_as_percent_of_their_mean_size": 12.3}, "HISS against HSE06": {"on_each_member's_sign": {"agree": 2, "disagree": 0}, "on_each_pair's_order": {"agree": 1, "disagree": 0}, "mean_difference": 0.255, "mean_absolute_difference_as_percent_of_the_mean_size": 13.8, "mean_absolute_difference_in_changes_between_members_as_percent_of_their_mean_size": 10.7}}}, {"quantity": "the mean of the two charges' relaxation energies, in eV", "methods_and_checks": ["DFT, in supercells of 120 to 224 sites, with the screened hybrid HSE06, r²SCAN with 1/ε∞ of exact exchange (DD-r²SCAN), the middle-range hybrid HISS and plain r²SCAN. Each has its own band edges and its own curves, along the line between the two charges' minima. A small v is a vacancy. These missed their lab check: 20 in HSE06, mostly in GaN, were too large by 0.17 eV on average (53% of their mean), as an offset and not a factor, though changes within a host were good to 28%."], "members": [{"member": "(+1/0)", "note": "r²SCAN's rests on an extended curve.", "HSE06": 0.08, "DD-r²SCAN": 0.08, "r²SCAN": 0.03}, {"member": "(0/-1)", "note": "Its own record has further notes.", "HSE06": 0.11, "DD-r²SCAN": 0.16, "HISS": 0.3, "r²SCAN": 0.05}, {"member": "(-1/-2)", "HSE06": 0.08, "DD-r²SCAN": 0.08, "HISS": 0.23, "r²SCAN": 0.05}], "agreement": {"margin": 0.03, "all methods": {"on_each_member's_sign": {"agree": 2, "disagree": 0, "too_close_to_tell": 1}, "on_each_pair's_order": {"agree": 0, "disagree": 0, "too_close_to_tell": 3}}, "DD-r²SCAN against HSE06": {"on_each_member's_sign": {"agree": 3, "disagree": 0}, "on_each_pair's_order": {"agree": 0, "disagree": 0, "too_close_to_tell": 3}, "mean_difference": 0.0167, "mean_absolute_difference_as_percent_of_the_mean_size": 18.5, "mean_absolute_difference_in_changes_between_members_as_percent_of_their_mean_size": null}, "r²SCAN against HSE06": {"on_each_member's_sign": {"agree": 2, "disagree": 0, "too_close_to_tell": 1}, "on_each_pair's_order": {"agree": 0, "disagree": 0, "too_close_to_tell": 3}, "mean_difference": -0.0467, "mean_absolute_difference_as_percent_of_the_mean_size": 51.9, "mean_absolute_difference_in_changes_between_members_as_percent_of_their_mean_size": null}, "HISS against HSE06": {"on_each_member's_sign": {"agree": 2, "disagree": 0}, "on_each_pair's_order": {"agree": 0, "disagree": 0, "too_close_to_tell": 1}, "mean_difference": 0.17, "mean_absolute_difference_as_percent_of_the_mean_size": 178.9, "mean_absolute_difference_in_changes_between_members_as_percent_of_their_mean_size": null}}}]}